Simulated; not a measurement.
{"formula": "Al2Si4O11", "space_group": "P-1", "property": "point defect", "of": {"defect": "Ti on Al's site"}, "method": {"name": "r²SCAN+rVV10 supercell at one k-point, searched from several starting structures in PBEsol, relaxed in VASP, given its energies by single points in our DFT code, corrected for its size, and set against HSE06's band edges", "program": "VASP 6.6.1 for the supercells' structures, with our DFT code for their energies, our DFT code for the band edges and the permittivity, and pydefect 0.10.1 for the correction", "known_error": "Twenty donors' levels were 0.15 eV from measured ones on average, but the seven deeper than 0.1 eV were 0.4 off and the worst 1.4; formation energies were 0.5 eV off for Schottky and Frenkel pairs, nearly all in halides, and a like calculation of neutral oxygen vacancies was 0.8 eV off. All those tests but the oxygen vacancies' had VASP's energies for the supercells, and not our DFT code's. The cells weren't relaxed again in our DFT code, which would usually change the energies only slightly. A capture's relaxation and emission peak are more sensitive to that."}, "notes": ["Charges from +1 to −3 were calculated, in a supercell of 68 atoms whose images lie 10.4 Å apart. There, at one mean-value k-point, away from Γ, VASP relaxed 19 defect structures with PBEsol, and then, with r²SCAN+rVV10, the best at each charge that the defect held. A relaxation stops, often at its first step in the second functional, once it is predicted to gain under 4 meV more in the first or 8 meV in the second, and that gain is counted. One that runs out of steps may have up to 50 meV left. The size correction (after Kumagai and Oba) uses a static permittivity of 4.1 to 5.8 by axis.", "Where Ti has a partly filled d or f shell, its levels are less sure, since r²SCAN misplaces such a shell.", "The remaining notes are on the crystal's structure and ground state.", "The gap in r²SCAN+rVV10 is typically 20 to 30% too narrow, by our tests."], "caution": "Some of these results are doubtful; see the notes after them.", "values": {"host_band_gap_eV": 6.12, "stable_charges": [1, 0], "transition_levels": [{"charges": "+1/0", "above_valence_band_eV": 3.25, "below_conduction_band_eV": 2.87}], "formation_energy_with_fermi_level_at_valence_band_top_eV": {"+1": -2.76, "0": 0.49, "-1": 6.81, "-2": 12.87}, "formation_energy_with_fermi_level_in_mid_gap_eV": 0.3, "growth_for_these_energies": {"favours_the_defect": "most", "chemical_potentials_from_elements_at_0_K_eV": {"Ti": -1.4, "Al": -1.76}, "in_equilibrium_with": ["the phases into which the crystal would decompose, in its place", "solid SiO₂ from the Materials Project", "solid Ti₂O₃ from the Materials Project"]}, "unpaired_electrons": {"+1": 0, "0": 1}, "capture_of_a_carrier": {"charge_before": 0, "captures": "hole", "zero_phonon_line_eV": 3.25, "relaxation_energy_eV": 1.1, "mean_phonon_energy_meV": 101, "huang_rhys_factor": 10.9, "classical_barrier_to_nonradiative_capture_eV": 1.04, "emission_peak_if_radiative_eV": 2.15, "emission_width_at_300_K_eV": 0.8}}, "structure": {"cell": {"a": 5.182, "b": 5.189, "c": 9.364, "alpha": 85.86, "beta": 79.27, "gamma": 61.36}, "sites": [["Al", "2i", 0.1879, 0.1873, -0.0002], ["Si", "2i", 0.2324, 0.5103, 0.7021], ["Si", "2i", 0.4129, 0.137, 0.2993], ["O", "1a", 0, 0, 0], ["O", "2i", 0.0613, 0.2812, 0.3687], ["O", "2i", 0.1163, 0.4895, 0.8749], ["O", "2i", 0.3998, 0.1813, 0.6319], ["O", "2i", 0.461, 0.6432, 0.6755], ["O", "2i", 0.449, 0.0757, 0.1259]], "relaxed_in": "r²SCAN+rVV10", "starting_structure": "a measured one from the Crystallography Open Database"}, "ground_state": {"method": "r²SCAN+rVV10", "program": "our DFT code", "energy_above_hull_meV_per_atom": 56, "magnetic_order": "none"}, "notes_on_the_results": {"notes": ["Aligned by the mean electrostatic potential, HSE06's valence-band top lies 0.84 eV below r²SCAN+rVV10's, and its conduction-band bottom 0.44 eV above r²SCAN+rVV10's, whose gap is 4.84 eV with the supercell's settings. Unless it is said below, a deep level stays put while those edges move, so its depth changes by that edge's shift.", "The formation energies and levels are from single points in our DFT code with r²SCAN+rVV10, at the same k-point, on the structures that VASP relaxed: the perfect cell's and the defect's at charges of +1, 0, −1, −2 and −3. The elements' energies are our DFT code's too, as the chemical potentials are. The structures, the spins, the orbitals that decide which states count and the relaxation that follows a capture are VASP's. So are r²SCAN's own gap and band edges above, and the energy by which the perfect crystal traps a carrier, which therefore compares only roughly with the energies here.", "No negative state was found to be stable in the gap (though the crossing (0/−2) lies only 0.08 eV inside the conduction band).", "At a charge of +1, it has 5 O at 1.70 to 1.98 Å, where Al had 5 O at 1.67 to 1.93 Å. At a charge of 0, with one unpaired electron and 94% of the atoms' spin on one Ti, it has 5 O at 1.75 to 2.05 Å, where Al had 5 O at 1.67 to 1.93 Å.", "At a charge of −1 it or the atoms near it can rearrange, but the best such structure that was found misses being stable by 0.20 eV where it comes nearest: it has 4 O at 1.76 to 2.04 Å, where Al had 5 O at 1.67 to 1.93 Å (of which 1 O is now 2.20 Å away), and lies 0.3 Å off the site, and one O atom has moved 0.9 Å off its site.", "These energies put the crystal 56 meV per atom above its competing phases of other formulas, so it is taken as level with them, which narrows the chemical potentials' range or fixes them.", "At a charge of 0 the defect can capture a hole from the valence-band top, which frees 3.25 eV. The atoms then move, by 1.2 amu^½ Å in mass-weighted distance, and give 1.10 eV to phonons, so the emission peaks at 2.15 eV. Of that relaxation, 0.43 eV is the correction for the cell's size, mostly for the ions' polarisation beyond it. The motion and its forces are only those within the cell. By the forces that set off that motion, the phonons' mean energy is 101 meV, and so the Huang–Rhys factor is 11. That makes the band 0.78 eV wide at half its height in the cold, and 0.80 eV at 300 K. The two states' parabolas cross 1.0 eV up, which is the classical barrier to capture without light. Any error in HSE06's gap passes into these energies. Stiff modes rule the phonons' mean energy, so the Huang–Rhys factor is a lower bound. The hole is taken from its band's edge, though by this method it first traps itself in this crystal, by 1.14 eV, which would lower the zero-phonon line by as much. In our tests in GaN, this method's emission peaks were 0.15 to 0.9 eV too low.", "O₂ is taken as no richer than at 1000 K and 1 bar, and all else is at 0 K. With the Fermi level less than 2.76 eV above the valence-band top its energy is below zero, so it would form until it had pushed the Fermi level back. No growth is in equilibrium with so unstable a crystal. Its own atoms' chemical potentials are on average 0.06 eV higher than those that are used, and one element's may be several times that, which would shift the formation energies, but not the levels.", "Only the nearest neighbours are listed, so longer bonds may be left out. HSE06 often makes so wide a gap too narrow, by a few tenths of an eV or, in the widest, by over 2 eV, so levels may lie further from one edge or both than is given, and one just inside the true gap may be missed. The edges' error also passes into the formation energies of charged states, and of those with a shallow or localised carrier.", "At one or more charges, the potentials at the distant atoms, on which the correction for the supercell's size is aligned, disagree among themselves. So that correction is unusually uncertain there, and the values that it's likeliest to spoil aren't given."]}, "run_times": {"this_property": ["Our DFT code, r²SCAN single point (17 atoms, 60 k-points): 8 s on 4 vCPUs (AMD EPYC).", "Our DFT code, r²SCAN single point (17 atoms, 196 k-points): 7 s on 16 vCPUs (AMD EPYC).", "Our DFT code, r²SCAN single point with band energies, 2 runs (17 atoms): 7 s (60 k-points, bands at 132 k-points) and 7 s (108 k-points, bands at 4 k-points) on 16 vCPUs (AMD EPYC).", "Our DFT code, r²SCAN single point with band energies (17 atoms, 60 k-points, bands at 7 k-points): 7 s on 4 vCPUs (AMD EPYC).", "Our DFT code, HSE06 single point with band energies (17 atoms, 30 k-points, bands at 1 k-point): 54 s on 16 vCPUs (AMD EPYC).", "Our DFT code, r²SCAN DFPT Γ-point phonons, permittivity and Born charges with their ground state (17 atoms, 60 k-points, further k-points of its own for the field's response): 27 s on 16 vCPUs (AMD EPYC).", "pydefect, finite-size charge corrections, 22 runs: 2 to 4 s each on 4 vCPUs, summing to 57 s.", "Our DFT code, r²SCAN+rVV10 single point, 6 runs (68 atoms, 1 k-point): from 32 s (charged cell) to 50 s (spin-polarised, charged cell) on 4 vCPUs (Intel Xeon), summing to 3.9 min.", "Our DFT code, r²SCAN+rVV10 single point with band energies (17 atoms, 108 k-points, bands at 4 k-points): 37 s on 4 vCPUs (Intel Xeon).", "Its runs, timed or not, include those on the perfect crystal, and any on an element, but not those behind its hull of competing phases."]}}